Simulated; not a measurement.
{"formula": "AgTi2Se4", "space_group": "P2/m", "property": "orbital make-up of the electronic states", "method": {"name": "r²SCAN, with Löwdin's projections of the states", "program": "our DFT code", "known_error": "In our tests on 61 crystals, our DFT code and VASP agreed within 0.05 eV on a centre and 1 point on a share nine times in ten, but another choice of orbitals often changes a share by 10 to 60% of itself, and typically moves a centre by 0.1 eV, or by 0.3 for an early metal's d and 0.7 for a metal's p."}, "notes": ["Our DFT code projects the states on free atoms' orbitals, made orthogonal by Löwdin's method, and our own script averages over energy, so counts and shares are approximate.", "A shell's centre is the mean energy of the middle 80% of its filled states, over all its element's atoms, and its marks are the means around their 10% and 90% points. Its count includes its share of the bonds, so a formally empty shell has one too.", "Energies are from the Fermi level, and states are counted down to −12 eV, or −17 for Ti 3d and Se 4p. A shell may have gaps between its marks, so its centre is a mean and needn't be a level. Weight in a distant band can pull a mark far out, and the centre too.", "Densities of states are of both spins, and are converged to about 5%, except beside narrow peaks and in dips. Those at the Fermi level are averaged over about 0.1 eV, so beside a steep edge they take in its tail.", "The rest of the states lies in shells that aren't named, such as most elements' outer s, or in no orbital, as between the atoms. Most metals' empty p shells aren't projected on, so their neighbours' counts and shares take in part of that weight.", "These states are calculated without spin–orbit coupling, which would split Se 4p.", "The remaining notes are on the crystal's structure and ground state.", "Without a U, r²SCAN can turn an insulating sulfide or selenide with moments into a metal, as r²SCAN did GaV₄S₈ in our tests, though most such metals had no gap in HSE06 either."], "caution": "The crystal's structure or ground state is in some doubt; see the notes after the results.", "structure": {"cell": {"a": 6.283, "b": 3.646, "c": 6.702, "beta": 91.49}, "sites": [["Ag", "1a", 0, 0, 0], ["Ti", "1c", 0, 0, 0.5], ["Ti", "1h", 0.5, 0.5, 0.5], ["Se", "2m", 0.3323, 0, 0.276], ["Se", "2n", 0.1764, 0.5, 0.7266]], "relaxed_in": "r²SCAN", "starting_structure": "a calculated one from the Alexandria database"}, "values": {"filled_shells": {"Ag 4d": {"electrons_per_atom": 9.8, "centre_eV": -4.39, "lower_mark_eV": -5.4, "upper_mark_eV": -2.6}, "Ti 3d": {"electrons_per_atom": 2.7, "centre_eV": -2.95, "lower_mark_eV": null, "upper_mark_eV": -0.4}, "Se 4p": {"electrons_per_atom": 4.6, "centre_eV": -3.56, "lower_mark_eV": -5.5, "upper_mark_eV": -1.6}}, "states_at_the_fermi_level_per_eV_per_atom": 0.49, "mean_states_per_eV_per_atom_in_ranges_from_the_fermi_level": {"−1.5 to 0 eV": 0.27, "−0.3 to 0 eV": 0.35, "0 to 0.3 eV": 0.52, "0 to 1.5 eV": 0.92}, "shares_at_the_fermi_level_percent": {"Ti 3d": 81, "Se 4p": 13, "Ag 4d": 1, "the rest": 4}, "states_at_the_fermi_level_per_eV_per_atom_of_its_element": {"Ag 4d": 0.044, "Ti 3d": 1.41, "Se 4p": 0.11}}, "ground_state": {"method": "r²SCAN", "program": "our DFT code", "energy_above_hull_meV_per_atom": 44, "magnetic_order": "antiferromagnetic", "kind_of_order_is_decided_in_this_method": false}, "notes_on_the_results": {"notes": ["Part of Ti 3d lies far down, among the s bands, which pull its lower mark down to −7.1 eV, so that isn't given as a value.", "Within 1.5 eV of the Fermi level the density of states, per eV and atom and averaged over about 0.1 eV, is highest (1.60) at +0.75 eV. It stays above half of that from +0.53 to +1.13 eV. Within 1.5 eV of the Fermi level it is lowest (0.058) at −0.60 eV.", "The remaining notes are on the crystal's structure and ground state.", "The magnetic order is undecided, since the lowest states are too close to rank with confidence. DFT often gives a metal weak moments that the real one lacks, so this one's may not be real."]}, "run_times": {"this_property": ["Our DFT code, r²SCAN single point with density of states (28 atoms, 90 k-points, 495-point k-mesh for the density of states, spin-polarised): 3.4 min on 16 vCPUs (AMD EPYC)."]}}